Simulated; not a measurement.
{"formula": "ZrNb2Mo2", "space_group": "Cmcm", "property": "orbital make-up of the electronic states", "method": {"name": "r²SCAN, with Löwdin's projections of the states", "program": "our DFT code", "known_error": "In our tests on 61 crystals, our DFT code and VASP agreed within 0.05 eV on a centre and 1 point on a share nine times in ten, but another choice of orbitals often changes a share by 10 to 60% of itself, and typically moves a centre by 0.1 eV, or by 0.3 for an early metal's d and 0.7 for a metal's p."}, "notes": ["Our DFT code projects the states on free atoms' orbitals, made orthogonal by Löwdin's method, and our own script averages over energy, so counts and shares are approximate.", "A shell's centre is the mean energy of the middle 80% of its filled states, over all its element's atoms, and its marks are the means around their 10% and 90% points. Its count includes its share of the bonds, so a formally empty shell has one too.", "Energies are from the Fermi level, and states are counted down to −17 eV. A shell may have gaps between its marks, so its centre is a mean and needn't be a level. Weight in a distant band can pull a mark far out, and the centre too.", "Densities of states are of both spins, and are converged to about 5%, except beside narrow peaks and in dips. Those at the Fermi level are averaged over about 0.1 eV, so beside a steep edge they take in its tail.", "The rest of the states lies in shells that aren't named, such as most elements' outer s, or in no orbital, as between the atoms. Most metals' empty p shells aren't projected on, so their neighbours' counts and shares take in part of that weight."], "structure": {"cell": {"a": 3.281, "b": 22.806, "c": 4.745}, "sites": [["Zr", "4c", 0, 0.1465, 0.25], ["Nb", "4c", 0, 0.757, 0.25], ["Nb", "4c", 0, 0.9517, 0.25], ["Mo", "4c", 0, 0.3507, 0.25], ["Mo", "4c", 0, 0.5455, 0.25]], "relaxed_in": "r²SCAN", "starting_structure": "a calculated one from the Alexandria database"}, "values": {"filled_shells": {"Zr 4d": {"electrons_per_atom": 3.0, "centre_eV": -1.71, "lower_mark_eV": -3.4, "upper_mark_eV": -0.3}, "Nb 4d": {"electrons_per_atom": 4.2, "centre_eV": -1.85, "lower_mark_eV": -3.4, "upper_mark_eV": -0.4}, "Mo 4d": {"electrons_per_atom": 5.3, "centre_eV": -1.76, "lower_mark_eV": -3.4, "upper_mark_eV": -0.4}}, "states_at_the_fermi_level_per_eV_per_atom": 1.07, "mean_states_per_eV_per_atom_in_ranges_from_the_fermi_level": {"−1.5 to 0 eV": 1.38, "−0.3 to 0 eV": 1.35, "0 to 0.3 eV": 0.87, "0 to 1.5 eV": 0.55}, "shares_at_the_fermi_level_percent": {"Mo 4d": 39, "Nb 4d": 31, "Zr 4d": 16, "the rest": 14}, "states_at_the_fermi_level_per_eV_per_atom_of_its_element": {"Zr 4d": 0.84, "Nb 4d": 0.82, "Mo 4d": 1.05}}, "ground_state": {"method": "r²SCAN", "program": "our DFT code", "energy_above_hull_meV_per_atom": 86, "magnetic_order": "none"}, "notes_on_the_results": {"notes": ["Within 1.5 eV of the Fermi level the density of states, per eV and atom and averaged over about 0.1 eV, is highest (1.56) at the lower end of that range. Within 1.5 eV of the Fermi level it is lowest (0.37) at +1.10 eV."]}, "run_times": {"this_property": ["Our DFT code, r²SCAN single point with density of states (10 atoms, 968 k-points, 5,600-point k-mesh for the density of states): 87 s on 16 vCPUs (AMD EPYC)."]}}